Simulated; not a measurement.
{"material": "amorphous Al₂Mg₂O₅ on monolayer MoSe₂", "family": "amorphous insulators on monolayer channels", "design": {"channel": "MoSe2", "host": "Mg", "guest": "Al", "share": 0.5, "nitrogen": 0}, "what": "one cell of amorphous Al₂Mg₂O₅", "formula": "Al28Mg28O70", "method": "Quenched from the melt with the learned potential PET-MAD, which also gave the vibrations, and relaxed with its cell in r²SCAN (our DFT code). The gap with vibrations is from one snapshot, so its difference from the gap at rest is noisy. A gap is at Γ. It passes over one filled level for every 20 anions, and up to as many empty ones that are spread over fewer than ten atoms. The optical permittivity is from r²SCAN in VASP.", "check_against_measurements": {"summary": "This method failed its check, against 20 barriers for holes by photoemission on MoS₂ and WS₂ of one or more layers. A change of insulator was 1.31 eV off (root mean square), where 0.5 was allowed and predicting no change gives 1.28. The values were 1.0 eV off, and the worst, one each of TiO₂ and ZnO, 2.5 eV. Three changes of channel on silica were 0.95 eV off, against 0.57. Six conduction edges by internal photoemission were from 0.4 eV too low to 1.4 eV too high. These figures are from before hydrogen was tethered to the anions in the melt. The channel's gap, which the barrier for electrons subtracts, is unchecked, as are the density, the permittivity and the bonds.", "properties": {}}, "caveats": ["By our own rule, a cell is partly crystallised if its cations' strongest Bragg peak is over half a perfect crystal's. Glassy ones have 0.15 to 0.4 of it, and some lie between.", "The hybrid's gaps of these glasses can miss those of real films by about 2 eV either way. Silica's is 9.9 eV against a measured 8.9 (Afanas'ev and Stesmans, 2000)."], "quench_ps": 14.1, "partly_crystallised": false, "density_g_cm3": 2.742, "optical_permittivity_zz": 2.629, "gap_ev": {"r2scan": 3.822, "hse06": 4.861, "dielectric_dependent_pbe0": 6.867, "dielectric_dependent_pbe0_with_vibrations": 6.646}, "cations": {"Al": {"anions_around": 4.179, "median_bond_angstrom": 1.771}, "Mg": {"anions_around": 4.357, "median_bond_angstrom": 2.015}}, "largest_force_left_ev_angstrom": 0.028, "structure_from_learned_potential": {"lattice_angstrom": [[11.545, 0.0, 0.0], [0.0, 11.545, 0.0], [0.0, 0.0, 11.545]], "sites_fractional": [["Mg", 0.2667, 0.8914, 0.9145], ["O", 0.5561, 0.8642, 0.3853], ["O", 0.1894, 0.3001, 0.8384], ["O", 0.862, 0.8646, 0.5005], ["O", 0.25, 0.6169, 0.9784], ["O", 0.1495, 0.7966, 0.8164], ["O", 0.1838, 0.1958, 0.3672], ["Mg", 0.5944, 0.7569, 0.0189], ["O", 0.6356, 0.4525, 0.98], ["Mg", 0.1388, 0.6107, 0.8562], ["O", 0.8358, 0.4793, 0.8514], ["O", 0.2548, 0.9219, 0.3558], ["O", 0.8965, 0.5988, 0.5458], ["O", 0.3505, 0.1891, 0.7202], ["Al", 0.6832, 0.5637, 0.8912], ["O", 0.5784, 0.8094, 0.6822], ["Mg", 0.8448, 0.6486, 0.262], ["Al", 0.9428, 0.4829, 0.4627], ["Mg", 0.7602, 0.9768, 0.9248], ["Mg", 0.4167, 0.5626, 0.2089], ["O", 0.8877, 0.3525, 0.5171], ["Mg", 0.6706, 0.3836, 0.1384], ["Mg", 0.4074, 0.5356, 0.944], ["Al", 0.9232, 0.9772, 0.4236], ["Mg", 0.2839, 0.3175, 0.4243], ["Mg", 0.8231, 0.912, 0.6646], ["Al", 0.1959, 0.5052, 0.5673], ["Mg", 0.3409, 0.9317, 0.2051], ["O", 0.4671, 0.5921, 0.6239], ["Al", 0.0775, 0.3032, 0.9407], ["Al", 0.5518, 0.6665, 0.727], ["Al", 0.5589, 0.9188, 0.7922], ["Mg", 0.4985, 0.8816, 0.5413], ["O", 0.0655, 0.991, 0.4761], ["Mg", 0.0923, 0.2665, 0.2463], ["Mg", 0.3458, 0.0195, 0.7113], ["Al", 0.9566, 0.7417, 0.5283], ["O", 0.2362, 0.0652, 0.181], ["O", 0.6937, 0.0157, 0.7488], ["O", 0.8636, 0.4785, 0.3261], ["Mg", 0.5702, 0.4424, 0.636], ["O", 0.9346, 0.1986, 0.2544], ["Al", 0.9269, 0.5363, 0.9609], ["O", 0.5826, 0.2595, 0.6515], ["Mg", 0.2141, 0.7444, 0.6697], ["O", 0.6426, 0.8739, 0.1809], ["Al", 0.5927, 0.976, 0.289], ["O", 0.1792, 0.5805, 0.6962], ["O", 0.675, 0.2335, 0.8696], ["O", 0.3105, 0.8414, 0.0693], ["Mg", 0.0094, 0.0414, 0.8804], ["Al", 0.4041, 0.3031, 0.1123], ["O", 0.1079, 0.7732, 0.54], ["Al", 0.3368, 0.2656, 0.8568], ["Al", 0.9143, 0.2187, 0.5796], ["O", 0.8595, 0.8028, 0.1756], ["O", 0.5635, 0.454, 0.2548], ["O", 0.6721, 0.5654, 0.7293], ["O", 0.9067, 0.5746, 0.1099], ["Mg", 0.8961, 0.7515, 0.0184], ["O", 0.2187, 0.9713, 0.624], ["O", 0.3605, 0.4457, 0.0826], ["Al", 0.2107, 0.881, 0.4927], ["Al", 0.2148, 0.1231, 0.0461], ["O", 0.468, 0.0451, 0.2541], ["O", 0.2754, 0.5771, 0.4587], ["O", 0.1122, 0.2364, 0.0744], ["Mg", 0.3411, 0.1343, 0.3145], ["Al", 0.5736, 0.3218, 0.9378], ["Al", 0.2261, 0.7208, 0.0943], ["Mg", 0.1911, 0.4901, 0.0959], ["O", 0.4267, 0.2239, 0.4605], ["O", 0.3375, 0.2092, 0.0018], ["O", 0.0777, 0.4329, 0.2162], ["O", 0.6231, 0.4525, 0.4791], ["Mg", 0.7543, 0.3747, 0.421], ["O", 0.6947, 0.257, 0.3244], ["O", 0.8153, 0.0417, 0.0712], ["Al", 0.9943, 0.808, 0.8089], ["O", 0.9788, 0.9551, 0.2812], ["Mg", 0.8446, 0.5983, 0.7096], ["O", 0.5101, 0.6917, 0.1521], ["O", 0.2607, 0.3715, 0.5794], ["Mg", 0.1308, 0.038, 0.3188], ["O", 0.8391, 0.3521, 0.101], ["O", 0.9952, 0.704, 0.3453], ["O", 0.6213, 0.8915, 0.9252], ["Mg", 0.144, 0.5927, 0.3396], ["O", 0.4802, 0.6438, 0.375], ["Al", 0.395, 0.6528, 0.5012], ["O", 0.8218, 0.2192, 0.698], ["O", 0.5491, 0.2736, 0.08], ["Al", 0.6824, 0.1707, 0.7299], ["O", 0.6933, 0.6598, 0.3223], ["O", 0.7444, 0.0224, 0.3032], ["Al", 0.6003, 0.5494, 0.367], ["Mg", 0.1921, 0.2616, 0.6741], ["O", 0.4476, 0.3697, 0.8612], ["O", 0.0547, 0.1809, 0.6283], ["O", 0.4842, 0.0323, 0.6138], ["O", 0.2483, 0.6191, 0.2084], ["O", 0.9834, 0.9726, 0.7216], ["O", 0.3729, 0.2937, 0.2595], ["O", 0.5277, 0.6404, 0.8776], ["Al", 0.7871, 0.9376, 0.1773], ["Al", 0.462, 0.1823, 0.6001], ["O", 0.0827, 0.7713, 0.1142], ["Al", 0.9281, 0.4421, 0.1871], ["Al", 0.0795, 0.03, 0.6206], ["O", 0.3437, 0.7922, 0.549], ["Al", 0.5785, 0.7522, 0.2758], ["O", 0.9147, 0.8926, 0.9128], ["O", 0.0582, 0.4535, 0.9613], ["O", 0.8653, 0.1163, 0.4706], ["Mg", 0.83, 0.3072, 0.8489], ["O", 0.9556, 0.2112, 0.9139], ["O", 0.9789, 0.6637, 0.89], ["Mg", 0.5286, 0.3011, 0.3396], ["O", 0.4084, 0.9238, 0.8237], ["Mg", 0.8986, 0.1906, 0.0862], ["Al", 0.0039, 0.8118, 0.234], ["O", 0.7472, 0.6772, 0.9656], ["O", 0.1724, 0.0381, 0.9282], ["Al", 0.8094, 0.1602, 0.3283], ["O", 0.9052, 0.7596, 0.6921], ["O", 0.0886, 0.4801, 0.4602]]}, "structure_after_r2scan": {"lattice_angstrom": [[11.503, -0.001, 0.222], [-0.001, 11.725, -0.117], [0.222, -0.117, 11.482]], "sites_fractional": [["Mg", 0.2669, 0.8899, 0.913], ["O", 0.555, 0.8601, 0.387], ["O", 0.1876, 0.2959, 0.8405], ["O", 0.865, 0.8648, 0.5033], ["O", 0.2483, 0.6118, 0.9821], ["O", 0.1513, 0.7943, 0.8151], ["O", 0.1783, 0.1895, 0.3602], ["Mg", 0.5881, 0.7602, 0.0227], ["O", 0.624, 0.4603, 0.9747], ["Mg", 0.1414, 0.6112, 0.8581], ["O", 0.8341, 0.4803, 0.8504], ["O", 0.2577, 0.9133, 0.35], ["O", 0.8966, 0.6004, 0.5417], ["O", 0.3515, 0.1922, 0.7159], ["Al", 0.6816, 0.5691, 0.8912], ["O", 0.5805, 0.8113, 0.6848], ["Mg", 0.8505, 0.6498, 0.2624], ["Al", 0.9456, 0.4842, 0.4562], ["Mg", 0.7578, 0.976, 0.926], ["Mg", 0.4125, 0.5646, 0.2221], ["O", 0.8994, 0.3508, 0.5092], ["Mg", 0.6635, 0.4003, 0.129], ["Mg", 0.4104, 0.5367, 0.9519], ["Al", 0.9296, 0.9746, 0.4269], ["Mg", 0.2771, 0.311, 0.4187], ["Mg", 0.8271, 0.9108, 0.6687], ["Al", 0.1936, 0.5043, 0.5642], ["Mg", 0.3484, 0.9278, 0.197], ["O", 0.4691, 0.5947, 0.6321], ["Al", 0.074, 0.2992, 0.9464], ["Al", 0.5541, 0.671, 0.731], ["Al", 0.5607, 0.9205, 0.7967], ["Mg", 0.5009, 0.8811, 0.5461], ["O", 0.0711, 0.9832, 0.4786], ["Mg", 0.0805, 0.2588, 0.2451], ["Mg", 0.3471, 0.0235, 0.7095], ["Al", 0.9575, 0.741, 0.5212], ["O", 0.2445, 0.0591, 0.1737], ["O", 0.6926, 0.0191, 0.7509], ["O", 0.8617, 0.4801, 0.326], ["Mg", 0.5741, 0.4462, 0.6402], ["O", 0.9206, 0.1992, 0.2515], ["Al", 0.927, 0.5337, 0.9582], ["O", 0.5855, 0.2588, 0.647], ["Mg", 0.2121, 0.7392, 0.6639], ["O", 0.6415, 0.8691, 0.1794], ["Al", 0.5906, 0.9701, 0.2922], ["O", 0.1744, 0.5801, 0.6948], ["O", 0.6738, 0.2399, 0.8654], ["O", 0.3179, 0.8345, 0.0621], ["Mg", 0.0089, 0.0392, 0.8873], ["Al", 0.3998, 0.307, 0.1111], ["O", 0.1155, 0.7635, 0.5261], ["Al", 0.3357, 0.2677, 0.8545], ["Al", 0.9205, 0.2191, 0.5734], ["O", 0.8613, 0.806, 0.176], ["O", 0.5645, 0.4503, 0.2631], ["O", 0.6754, 0.5721, 0.7309], ["O", 0.9051, 0.5731, 0.1088], ["Mg", 0.8894, 0.7483, 0.0173], ["O", 0.2206, 0.9704, 0.6239], ["O", 0.3584, 0.4491, 0.0918], ["Al", 0.2146, 0.8808, 0.4913], ["Al", 0.2173, 0.1206, 0.0429], ["O", 0.4702, 0.0399, 0.2534], ["O", 0.2853, 0.5776, 0.4659], ["O", 0.1096, 0.226, 0.0731], ["Mg", 0.342, 0.1329, 0.3061], ["Al", 0.5701, 0.327, 0.9338], ["Al", 0.2298, 0.7197, 0.096], ["Mg", 0.187, 0.494, 0.1065], ["O", 0.4226, 0.2248, 0.4584], ["O", 0.3378, 0.2125, 0.9991], ["O", 0.0693, 0.4187, 0.207], ["O", 0.6361, 0.4636, 0.4863], ["Mg", 0.7574, 0.3708, 0.423], ["O", 0.6882, 0.245, 0.3481], ["O", 0.8103, 0.0404, 0.0713], ["Al", 0.9963, 0.8057, 0.8099], ["O", 0.9844, 0.9577, 0.2815], ["Mg", 0.8492, 0.6009, 0.7091], ["O", 0.5051, 0.6897, 0.1572], ["O", 0.246, 0.3688, 0.5729], ["Mg", 0.1376, 0.0308, 0.3155], ["O", 0.8283, 0.3556, 0.1], ["O", 0.9918, 0.7147, 0.346], ["O", 0.6205, 0.8902, 0.9267], ["Mg", 0.1542, 0.633, 0.3671], ["O", 0.4871, 0.642, 0.3808], ["Al", 0.4023, 0.6528, 0.5099], ["O", 0.8244, 0.2217, 0.6932], ["O", 0.5471, 0.2827, 0.0777], ["Al", 0.6838, 0.1728, 0.7259], ["O", 0.6951, 0.658, 0.3141], ["O", 0.7407, 0.0164, 0.3054], ["Al", 0.6083, 0.5485, 0.3702], ["Mg", 0.1914, 0.2603, 0.6752], ["O", 0.4449, 0.3724, 0.8595], ["O", 0.0573, 0.1784, 0.6252], ["O", 0.4855, 0.0355, 0.6041], ["O", 0.2442, 0.6265, 0.2167], ["O", 0.9842, 0.9734, 0.7256], ["O", 0.3711, 0.2909, 0.2586], ["O", 0.5249, 0.6463, 0.8814], ["Al", 0.7842, 0.9357, 0.1755], ["Al", 0.4656, 0.1828, 0.5938], ["O", 0.0872, 0.7732, 0.1119], ["Al", 0.923, 0.4405, 0.1834], ["Al", 0.0814, 0.0302, 0.6228], ["O", 0.3468, 0.7916, 0.5518], ["Al", 0.5785, 0.7476, 0.2777], ["O", 0.9123, 0.8884, 0.915], ["O", 0.0538, 0.4482, 0.96], ["O", 0.8706, 0.1117, 0.4708], ["Mg", 0.8322, 0.3082, 0.8457], ["O", 0.9511, 0.2106, 0.9162], ["O", 0.9781, 0.6611, 0.8886], ["Mg", 0.5277, 0.2947, 0.3345], ["O", 0.41, 0.9333, 0.8228], ["Mg", 0.8808, 0.1933, 0.087], ["Al", 0.0039, 0.8165, 0.2308], ["O", 0.7422, 0.6791, 0.9697], ["O", 0.1741, 0.0348, 0.9258], ["Al", 0.8034, 0.1517, 0.3357], ["O", 0.912, 0.7602, 0.691], ["O", 0.0917, 0.4972, 0.4524]]}, "run_times": ["r²SCAN and HSE06 on the channel in our DFT code, 2 runs (3 to 12 atoms): 10 to 58 s each on 16 vCPUs (AMD EPYC).", "melt, quench and vibrations of the glass with PET-MAD, 6 runs (126 atoms): 1,269 to 2,663 s each on 4 vCPUs (AMD EPYC, Intel Xeon).", "r²SCAN relaxation of the glass in our DFT code, 6 runs (126 atoms): 90 to 244 s each on 16 vCPUs (AMD EPYC, Intel Xeon).", "levels of the glass in our DFT code, once with HSE06 and twice with dielectric-dependent PBE0, 6 runs (126 atoms): 185 to 324 s each on 16 vCPUs (AMD EPYC).", "melt and quench of the film with PET-MAD, 16 runs (165 atoms): 1,434 to 2,857 s each on 4 vCPUs (AMD EPYC, Intel Xeon).", "relaxation of the sheet on the film with PET-MAD and D3, 16 runs (201 atoms): 438 to 733 s each on 4 vCPUs (AMD EPYC, Intel Xeon).", "r²SCAN+rVV10 relaxation of the stack in our DFT code, 16 runs (201 atoms): 74 to 218 s each on 16 vCPUs (AMD EPYC, Intel Xeon)."]}